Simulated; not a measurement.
{"property": "formation energy and charge levels of a defect in a 2D semiconductor or insulator", "host": "monolayer WS₂ (2H) under 2% biaxial compression", "formula": "WS2", "defect": "Co on a site of W", "symbol": "Co_W", "series": ["Atoms on a site of W, in monolayer WS₂ under 2% biaxial compression, with what is put in changing", "Co_W in monolayer WS₂, with the biaxial strain changing"], "method": "Plane-wave PAW DFT in our DFT code, on a free-standing monolayer that repeats only in its plane, with no symmetry and no vibrations. r²SCAN+rVV10 made 88 rough relaxations in a cell of 48 sites at one k-point, from different sites, remade bonds, random moves and net spins, and from the lowest neutral shapes among 120 relaxations in a learned potential. The search had no starts from the learned potential PET-MAD. In 3,051 other cases its starts gave a neutral form over 0.1 eV (4% of a typical gap) below the other first starts' in 1.0%, and such a form of another defect in 2.4%. That test covered only neutral states. r²SCAN+rVV10 relaxed the lowest few at each charge in the main cell of 108 sites at Γ, and HSE06, which has no dispersion here, relaxed the lowest few of those, and each charge's shape at the next. r²SCAN+rVV10 also tried HSE06's lowest. rev-vdW-DF2 relaxed only r²SCAN+rVV10's lowest, or failing that HSE06's. Each of these three functionals has its own lattice, which is strained and held. Forces were brought under 0.025 eV/Å. The charges from −2 to +2 were tried. The screened hybrid is a single point on HSE06's structure. It is r²SCAN with a share of exact exchange that follows the sheet's calculated screening, from 7% at short range to 100% at long range. Spin–orbit coupling is only in the values that name it, which are single points with any moment along the normal. Each listed charge's lowest state in the main cell was tested by our DFT code's search for lower electronic states. A charged cell is corrected to a lone defect by our own form of the dielectric-slab correction (after Komsa and others, Phys. Rev. X 4, 031044), with r²SCAN+rVV10's static polarisabilities and the far atoms' potentials.", "lab_check_and_known_error": "This kind missed its lab check for levels, sites and ionisation energies, and passed it for the type of doping. The levels were measured by tunnelling in Mo and W dichalcogenides on substrates, while these sheets are free, and are themselves uncertain by 0.1 to 0.35 eV. With spin–orbit shifts added, HSE06's one-electron levels missed 21 measured depths by 0.30 eV on average (14% of the gap, against a mark of 10%), mostly by being shallower, and ordered 87% of clearly different pairs rightly. Its charge transition levels missed 12 by 0.29 eV (15%), the screened hybrid's by 0.27 (14%), and both ordered only 55% rightly. HSE06 had the measured type of doping in 24 of 26 cases, and the site, shape or spin in 10 of 14, some of them measured on thicker crystals, and two hosts' ionisation energies missed by 3% on average. Before doubtful measurements were set aside those were 25 of 29, 10 of 15 and, for three hosts, 6%. No formation energy was checked against a measurement. In r²SCAN+rVV10, and mostly in Mo and W dichalcogenides, a cell about twice as large moved formation energies and levels by 0.02 eV on average (under 1% of the mean energy or gap), though a shallow carrier's can move by 0.2. In that functional VASP repeated 49 formation energies to 0.02 eV on average (0.7% of their mean size), and 99 levels to under 0.01 eV (0.3% of the gap). In 59 cases from across this kind, a search with three times the starts found an HSE06 state that was over 0.1 eV lower (4% of a typical gap) at 10 of 195 charges, by up to 0.85 eV, though at none in a Mo or W dichalcogenide.", "definitions": "A defect counts as named while its guests stay near their sites and no other atom leaves its own by most of a bond. Other defects of the same atoms, such as swaps, weren't searched in full. Charge transition levels are thermodynamic, between the lowest shapes and spins found at each charge, and include the weakly screened energy of charging a sheet in vacuum. Of the band gaps, only the screened hybrid's and G₀W₀'s have that energy too, so a level just beyond another method's edge (a negative depth) can be inside a free sheet's gap. The screened hybrid's depths can be a few tenths of an eV too large, as its gap is mostly wider than G₀W₀'s and lacks spin–orbit coupling. A substrate or a dielectric would narrow the gap, and make donors and acceptors shallower. A carrier spreads over the cell if its mean weight on the outer half of the atoms is over 60% of that on all. A charge that is only such a carrier isn't counted, and a method that doesn't hold a charge has no value for its levels. A defect that is positive at mid-gap acts as a donor, and one that is negative as an acceptor, while a neutral one may still be a deep trap. There two charges are given where a level lies within 0.1 eV, and a neutral defect's spread carrier counts as given up. The screening length is 2π times the in-plane polarisability. One-electron levels are Kohn–Sham eigenvalues above that method's valence band, aligned by the far atoms with no charge correction. They're among the ten bands on either side of the last filled one, less those that spread over the cell. Without spin or spin–orbit coupling each holds two electrons. HSE06's solid reservoirs have r²SCAN+rVV10's cells, which are scaled to its own minimum unless they hold layers, chains or molecules. In a limit that is rich in one of the host's elements, the monolayer sets the other's, and no further compound is considered. A method in which the monolayer is unstable against its elements has no such limits. Heights count from the bent sheet, and nearest atoms are in Å from the defect's middle, with z along the normal. Moments are Hirshfeld's. A small v is a vacancy.", "notes": ["The functionals differ over magnetic metals, and HSE06 suits them least, so formation energies from metallic Co are less sure, though the levels don't rest on that. In HSE06, r²SCAN+rVV10 and rev-vdW-DF2 that metal has 2.0, 1.7 and 1.6 μB, and a cohesion of 3.2, 4.9 and 5.2 eV an atom.", "In HSE06 the level to the charge +2 lies well inside the valence band, and isn't listed.", "In HSE06 the charge -2 is stable over less than 0.15 eV, which is within the method's error."], "host_values": {"lattice_constants_Å": {"HSE06": [3.096], "r²SCAN+rVV10": [3.107], "rev-vdW-DF2": [3.11]}, "bonds_in_HSE06_Å": {"W–S": [2.39]}, "band_gap_eV": {"HSE06": 2.55, "screened hybrid": 3.12, "r²SCAN+rVV10": 2.11, "rev-vdW-DF2": 1.87, "r²SCAN+rVV10 with spin–orbit coupling": 1.76}, "valence_band_from_the_vacuum_eV": {"HSE06": -6.03, "screened hybrid": -6.36, "r²SCAN+rVV10": -5.87, "rev-vdW-DF2": -5.84, "r²SCAN+rVV10 with spin–orbit coupling": -5.65}, "static_screening_length_in_r²SCAN+rVV10_Å": 36.9, "formation_energy_eV_per_formula_unit": {"HSE06": -2.7, "r²SCAN+rVV10": -2.5, "rev-vdW-DF2": -2.45}}, "formation_energy_when_neutral_eV": {"from hcp Co and bcc W": {"HSE06": 4.25, "r²SCAN+rVV10": 3.98, "rev-vdW-DF2": 3.97}, "on the two limits": "They are lower bounds, since a guest's own compounds with the host's elements may form first, which can raise them by several eV.", "W-rich, with Co from hcp Co": {"HSE06": 4.25, "r²SCAN+rVV10": 3.98, "rev-vdW-DF2": 3.97}, "S-rich, with Co from hcp Co": {"HSE06": 1.55, "r²SCAN+rVV10": 1.47, "rev-vdW-DF2": 1.52}}, "charge_with_the_Fermi_level_at_mid_gap": {"HSE06": "0", "screened hybrid": "0", "r²SCAN+rVV10": "0", "rev-vdW-DF2": "0"}, "charges_stable_within_the_gap": {"HSE06": [1, 0, -1, -2], "screened hybrid": [1, 0, -1, -2]}, "charge_transition_levels": [{"transition": "(+1/0)", "from_the_vacuum_eV": {"HSE06": -5.63, "screened hybrid": -5.62, "r²SCAN+rVV10": -5.58, "rev-vdW-DF2": -5.56, "r²SCAN+rVV10 with spin–orbit coupling": -5.58}, "above_the_valence_band_eV": {"HSE06": 0.4, "screened hybrid": 0.74, "r²SCAN+rVV10": 0.29, "rev-vdW-DF2": 0.29, "r²SCAN+rVV10 with spin–orbit coupling": 0.08}, "below_the_conduction_band_eV": {"HSE06": 2.15, "screened hybrid": 2.38, "r²SCAN+rVV10": 1.82, "rev-vdW-DF2": 1.59, "r²SCAN+rVV10 with spin–orbit coupling": 1.68}}, {"transition": "(0/-1)", "from_the_vacuum_eV": {"HSE06": -4.6, "screened hybrid": -4.58, "r²SCAN+rVV10": -4.55, "rev-vdW-DF2": -4.52, "r²SCAN+rVV10 with spin–orbit coupling": -4.54}, "above_the_valence_band_eV": {"HSE06": 1.44, "screened hybrid": 1.77, "r²SCAN+rVV10": 1.32, "rev-vdW-DF2": 1.32, "r²SCAN+rVV10 with spin–orbit coupling": 1.12}, "below_the_conduction_band_eV": {"HSE06": 1.11, "screened hybrid": 1.35, "r²SCAN+rVV10": 0.79, "rev-vdW-DF2": 0.55, "r²SCAN+rVV10 with spin–orbit coupling": 0.64}}, {"transition": "(-1/-2)", "from_the_vacuum_eV": {"HSE06": -3.56, "screened hybrid": -3.57, "r²SCAN+rVV10": -3.54, "rev-vdW-DF2": -3.51, "r²SCAN+rVV10 with spin–orbit coupling": -3.53}, "above_the_valence_band_eV": {"HSE06": 2.47, "screened hybrid": 2.79, "r²SCAN+rVV10": 2.32, "rev-vdW-DF2": 2.33, "r²SCAN+rVV10 with spin–orbit coupling": 2.12}, "below_the_conduction_band_eV": {"HSE06": 0.08, "screened hybrid": 0.33, "r²SCAN+rVV10": -0.22, "rev-vdW-DF2": -0.46, "r²SCAN+rVV10 with spin–orbit coupling": -0.36}}], "agreement_of_the_methods": "HSE06, r²SCAN+rVV10 and rev-vdW-DF2 agree on the sign of the formation energy from the elements, and span 0.28 eV, or 7% of the largest. HSE06, screened hybrid, r²SCAN+rVV10 and rev-vdW-DF2 agree on its charge at mid-gap. From the vacuum, the 4 functionals' (+1/0) levels span 0.07 eV, or 3% of HSE06's gap. From the vacuum, the 4 functionals' (0/-1) levels span 0.08 eV, or 3% of HSE06's gap. From the vacuum, the 4 functionals' (-1/-2) levels span 0.06 eV, or 2% of HSE06's gap.", "states": [{"charge": 1, "method": "HSE06", "net_spin_μB": 2, "structure": "One Co lies on a site of W, with 6 S at 2.39 Å and 6 W at 3.11 Å.", "largest_moments_μB": ["Co 2.19", "W -0.11", "W -0.11", "W -0.11", "W -0.11", "W -0.10", "W -0.10"], "Bader_charges_e": ["Co +0.78"], "one_electron_levels_in_the_gap_eV": {"HSE06": ["1.02 (×2): up, empty, 53% on W, 41% on S, 6% on Co", "1.31: up, empty, 56% on W, 38% on S, 6% on Co", "1.38: down, empty, 49% on W, 35% on S, 17% on Co", "1.68: down, empty, 35% on Co, 34% on S, 31% on W", "1.75: down, empty, 37% on Co, 33% on S, 30% on W"], "r²SCAN+rVV10 with spin–orbit coupling": ["0.45: empty", "0.60: empty", "0.70: empty", "0.87: empty", "0.94: empty", "1.05: empty", "1.73: empty"]}, "charge_correction_eV": 0.78, "nearest_atoms": ["Co 0.00 0.00 0.00", "S -1.56 -0.90 1.56", "S 0.00 1.81 -1.56", "S 1.57 -0.90 1.56", "S -1.57 -0.90 -1.56", "S 0.00 1.81 1.57", "S 1.57 -0.91 -1.57", "W -1.58 -2.68 0.00", "W 1.58 -2.68 0.00", "W 3.11 -0.03 0.00", "W 1.53 2.71 0.00", "W -3.11 -0.03 0.00", "W -1.53 2.71 0.00"], "next_states_found": [{"higher_by_eV": {"HSE06": 0.31}, "net_spin_μB": 0, "structure": "One Co lies 0.27 Å along the normal and 0.32 Å sideways from a site of W, with 5 S at 2.18 (×2) and 2.26 (×3) Å and 6 W at 2.84 (×2), 3.10 (×2) and 3.44 (×2) Å. From it, that site's other neighbours are 1 S at 3.17 Å."}]}, {"charge": 0, "method": "HSE06", "net_spin_μB": 3, "structure": "One Co lies 0.10 Å sideways from a site of W, with 6 S at 2.37 (×2) and 2.40 (×4) Å and 6 W at 3.04 (×2), 3.09 (×2) and 3.20 (×2) Å.", "largest_moments_μB": ["Co 2.29", "W 0.22", "W 0.22", "W -0.14", "W -0.14", "S 0.12", "S 0.11"], "Bader_charges_e": ["Co +0.82"], "one_electron_levels_in_the_gap_eV": {"HSE06": ["0.02: up, filled, 79% on S, 15% on Co, 6% on W", "0.06: up, filled, 82% on S, 12% on Co, 6% on W", "0.50: up, filled, 55% on W, 40% on S, 5% on Co", "1.29: up, empty, 51% on W, 42% on S, 6% on Co", "1.42: up, empty, 55% on W, 39% on S, 6% on Co", "1.70: down, empty, 51% on W, 35% on S, 15% on Co", "1.92: down, empty, 33% on Co, 33% on S, 33% on W", "2.21: down, empty, 37% on Co, 35% on S, 28% on W"], "r²SCAN+rVV10 with spin–orbit coupling": ["0.15: filled", "0.18: filled", "0.39: filled", "0.77: empty", "0.83: empty", "1.15: empty", "1.24: empty", "1.36: empty"]}, "nearest_atoms": ["Co 0.00 0.00 0.00", "S -1.53 -1.00 1.55", "S -1.53 -1.00 -1.55", "S 1.53 -1.00 1.55", "S 1.53 -1.00 -1.55", "S 0.00 1.76 1.58", "S 0.00 1.76 -1.58", "W 1.52 2.63 0.00", "W -1.53 2.63 0.00", "W -3.09 -0.14 0.00", "W 3.09 -0.14 0.00", "W 1.54 -2.81 0.00", "W -1.55 -2.81 0.00"], "next_states_found": [{"higher_by_eV": {"HSE06": 0.21}, "net_spin_μB": 1, "structure": "One Co lies 0.17 Å sideways from a site of W, with 6 S at 2.33 (×2) and 2.43 (×4) Å and 6 W at 2.98 (×2), 3.09 (×2) and 3.29 (×2) Å. Its moments are opposed (a broken-symmetry state), so this isn't a true gap between multiplets."}, {"higher_by_eV": {"HSE06": 0.29}, "net_spin_μB": 3, "structure": "One Co lies 0.23 Å sideways from a site of W, with 6 S at 2.25 (×4) and 2.50 (×2) Å and 6 W at 2.91 (×2), 3.15 (×2) and 3.31 (×2) Å."}]}, {"charge": -1, "method": "HSE06", "net_spin_μB": 4, "structure": "One Co lies 0.08 Å sideways from a site of W, with 6 S at 2.38 (×4) and 2.40 (×2) Å and 6 W at 3.03 (×2), 3.15 (×2) and 3.16 (×2) Å.", "largest_moments_μB": ["Co 2.42", "W 0.22", "W 0.22", "S 0.20", "S 0.20", "S 0.12", "S 0.12"], "Bader_charges_e": ["Co +0.88"], "one_electron_levels_in_the_gap_eV": {"HSE06": ["0.22 (×2): up, filled, 80% on S, 14% on Co, 6% on W", "0.71: up, filled, 53% on W, 42% on S, 5% on Co", "0.82: up, filled, 54% on W, 40% on S, 6% on Co", "1.57: up, empty, 52% on W, 41% on S, 7% on Co", "0.22: down, filled, 55% on W, 28% on S, 17% on Co", "1.97: down, empty, 50% on W, 34% on S, 15% on Co", "2.19: down, empty, 39% on S, 33% on W, 27% on Co"], "r²SCAN+rVV10 with spin–orbit coupling": ["0.35: filled", "0.39: filled", "0.57: filled", "0.71: filled", "1.01: empty", "1.45: empty", "1.54: empty", "1.66: empty"]}, "charge_correction_eV": 0.84, "nearest_atoms": ["Co 0.00 0.00 0.00", "S 1.58 -0.91 -1.56", "S 1.58 -0.91 1.56", "S 0.09 1.79 1.57", "S 0.09 1.79 -1.57", "S -1.51 -0.97 1.57", "S -1.51 -0.97 -1.57", "W -1.42 2.68 0.00", "W -3.03 -0.11 0.00", "W 1.60 -2.72 0.00", "W 3.16 -0.03 0.00", "W 1.65 2.68 0.00", "W -1.50 -2.77 0.00"], "next_states_found": [{"higher_by_eV": {"HSE06": 0.45}, "net_spin_μB": 2, "structure": "One Co lies 0.26 Å along the normal and 0.44 Å sideways from a site of W, with 5 S at 2.18 (×2), 2.24 (×2) and 2.29 Å and 4 W at 2.75 (×2) and 3.17 (×2) Å. From it, that site's other neighbours are 1 S at 3.19 Å."}, {"higher_by_eV": {"HSE06": 0.45}, "net_spin_μB": 0, "structure": "One Co lies 0.24 Å along the normal and 0.48 Å sideways from a site of W, with 5 S at 2.16, 2.20 (×2), 2.24 and 2.29 Å and 5 W at 2.70, 2.81, 2.94, 3.35 and 3.39 Å. From it, that site's other neighbours are 1 S at 3.18 Å."}]}, {"charge": -2, "method": "HSE06", "net_spin_μB": 5, "structure": "One Co lies on a site of W, with 6 S at 2.38 Å and 6 W at 3.11 Å.", "largest_moments_μB": ["Co 2.56", "S 0.18", "S 0.18", "S 0.18", "S 0.18", "S 0.18", "S 0.18"], "Bader_charges_e": ["Co +0.93"], "one_electron_levels_in_the_gap_eV": {"HSE06": ["0.43 (×2): up, filled, 80% on S, 14% on Co, 6% on W", "0.95 (×2): up, filled, 50% on W, 45% on S, 6% on Co", "1.08: up, filled, 56% on W, 38% on S, 6% on Co", "0.27: down, filled, 51% on W, 27% on S, 22% on Co", "0.31: down, filled, 51% on W, 27% on S, 22% on Co", "2.24: down, empty, 50% on W, 34% on S, 16% on Co"], "r²SCAN+rVV10 with spin–orbit coupling": ["0.23: filled", "0.57 (×2): filled", "0.78: filled", "0.92 (×2): filled", "1.71: empty"]}, "charge_correction_eV": 3.34, "nearest_atoms": ["Co 0.00 0.00 0.00", "S 1.56 -0.90 1.57", "S 1.56 -0.90 -1.57", "S -1.55 -0.90 1.57", "S -1.56 -0.90 -1.57", "S 0.00 1.80 -1.57", "S 0.00 1.80 1.57", "W -3.11 -0.01 0.00", "W -1.56 -2.69 0.00", "W 1.56 -2.69 0.00", "W 3.12 -0.01 0.00", "W -1.55 2.70 0.00", "W 1.55 2.70 0.00"]}], "lowest_neutral_shapes_of_the_search": [{"method": "r²SCAN+rVV10, roughly, in the small cell", "above_the_lowest_eV": 0.0, "net_spin_μB": 3, "structure": "One Co lies 0.11 Å sideways from a site of W, with 6 S at 2.36 (×2) and 2.40 (×4) Å and 6 W at 3.02 (×2), 3.09 (×2) and 3.21 (×2) Å."}, {"method": "r²SCAN+rVV10, roughly, in the small cell", "above_the_lowest_eV": 0.03, "net_spin_μB": 1, "structure": "One Co lies 0.26 Å along the normal and 0.40 Å sideways from a site of W, with 5 S at 2.17, 2.21 (×2) and 2.28 (×2) Å and 5 W at 2.77, 2.85, 3.02, 3.27 and 3.41 Å. From it, that site's other neighbours are 1 S at 3.16 Å."}], "run_times": ["r²SCAN+rVV10 single point in our DFT code (48 atoms): 15 s on 4 vCPUs (AMD EPYC).", "r²SCAN+rVV10 rough relaxations of the search, up to eight in turn, in our DFT code, 20 runs (48 atoms): 52 to 1,145 s each on 4 vCPUs (AMD EPYC 9755).", "relaxations with a learned potential, and not DFT (48 atoms): 7 s on one shared H100.", "r²SCAN+rVV10 single point in our DFT code, 7 runs (108 atoms): 55 to 125 s each on 16 vCPUs (AMD EPYC 9755, Intel Xeon, Intel Xeon 6975P-C).", "r²SCAN+rVV10 relaxation in our DFT code, 12 runs (108 atoms): 98 to 264 s each on 16 vCPUs (AMD EPYC 9755, Intel Xeon 6975P-C, Intel Xeon Platinum 8375C).", "HSE06 single point in our DFT code (108 atoms): 9 s on one H200.", "HSE06 relaxation in our DFT code, 11 runs (108 atoms): 15 to 40 s each on one H100.", "HSE06 search for a lower electronic state in our DFT code, 5 runs (108 atoms): 36 to 48 s each on one H100.", "r²SCAN+rVV10 search for a lower electronic state in our DFT code, 8 runs (108 atoms): 429 to 788 s each on 16 vCPUs (AMD EPYC 9755).", "screened hybrid single point in our DFT code (108 atoms): 30 s on one H100.", "screened hybrid single point with a search for a lower electronic state in our DFT code, 5 runs (108 atoms): 88 to 100 s each on one H100.", "rev-vdW-DF2 single point in our DFT code (108 atoms): 51 s on 16 vCPUs (AMD EPYC 9755).", "rev-vdW-DF2 relaxation with a search for a lower electronic state in our DFT code, 5 runs (108 atoms): 170 to 261 s each on 16 vCPUs (AMD EPYC 9755, Intel Xeon 6975P-C).", "r²SCAN+rVV10 spin–orbit single point in our DFT code (108 atoms): 12 s on one H100.", "r²SCAN+rVV10 spin–orbit single point with a search for a lower electronic state in our DFT code, 5 runs (108 atoms): 27 to 37 s each on one H100."]}